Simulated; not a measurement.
{"formula": "CrPt6Au", "space_group": "P4/mmm", "property": "magnetic moments under pressure", "method": {"name": "r²SCAN, from cells of slightly less and more volume with the shape and atoms relaxed, at 0 K", "program": "dft", "known_error": "In our tests of r²SCAN on three strongly magnetic metals, the net moment's fall with pressure was within 12% of the measured one in two of them, but three times too small in YFe₂, and in 29 crystals whose d ln m/d ln V was 1 or more, another meta-GGA found no magnetic order in half, and typically differed by a factor of two in the rest."}, "notes": ["The values leave out spin–orbit coupling.", "The remaining notes are on the crystal's structure and ground state.", "r²SCAN puts the magnetic metals Cr, Fe and Co too low in energy beside many of their compounds, so one that has been made can seem unstable, most of all where that element is among its competing phases.", "r²SCAN can give a metal moments that are too large, or that the real one lacks, and can choose the wrong order."], "values": {"log_moment_slope_with_log_volume": 0.95, "hydrostatic_bulk_modulus_GPa": 236}, "structure": {"cell": {"a": 3.937, "c": 7.894}, "sites": [["Cr", "1a", 0, 0, 0], ["Pt", "1c", 0.5, 0.5, 0], ["Pt", "1d", 0.5, 0.5, 0.5], ["Pt", "4i", 0, 0.5, 0.2387], ["Au", "1b", 0, 0, 0.5]], "relaxed_in": "r²SCAN", "starting_structure": "a calculated one from the Alexandria database"}, "ground_state": {"method": "r²SCAN", "program": "dft", "energy_above_hull_meV_per_atom": 23, "magnetic_order": "antiferromagnetic"}, "notes_on_the_results": {"notes": ["With 2% less and more volume (steps of 0.02 in ln V), and the shape and atoms relaxed, in the same magnetic order, the pressure changes by +4.98 and −4.46 GPa, which is a bulk modulus of 236 GPa. Each 1% of volume changes a by 0.33% and c by 0.34%.", "The integral of the spin density's size, which is 0.44 μB per atom, changes by −1.94% when squeezed and by +1.86% when stretched, so d ln m/d ln V is 0.95."]}, "run_times": {"this_property": ["r²SCAN relaxation in a fixed cell, 5 runs (16 atoms, 392 k-points, spin-polarised): from 24 s to 37 s (both of those: 3 steps) on 16 vCPUs (AMD EPYC), summing to 2.5 min."]}}